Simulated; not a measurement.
{"formula": "Cs2SbCl7", "space_group": "Fm-3m", "property": "refractive index and optical absorption", "method": {"name": "r²SCAN+rVV10 by independent particles, moved to HSE06's gap, without excitons, local fields, phonons or spin–orbit coupling", "program": "dft", "known_error": "In our tests on 54 crystals with direct gaps over 1.2 eV, it missed the refractive index measured below the gap by 3% on average, while Abbe numbers were about a quarter too high, and absorption near the edge was often only half the measured."}, "notes": ["The onsets share the error of HSE06's gap. In our tests on 31 oxides and halides of Zn, Cd, Ga, In, Ge, Sn or Sb, HSE06's gap was nearly always narrower than the measured one, by 0.55 eV on average."], "caution": "Some of these results are doubtful; see the notes after them.", "structure": {"cell": {"a": 10.851}, "sites": [["Cs", "8c", 0.25, 0.25, 0.25], ["Sb", "4a", 0, 0, 0], ["Cl", "4b", 0.5, 0.5, 0.5], ["Cl", "24e", 0.2241, 0, 0]], "relaxed_in": "r²SCAN+rVV10", "starting_structure": "a calculated one from the Alexandria database"}, "values": {"refractive_index_at_long_wavelengths": 2.26, "electronic_permittivity": 5.12, "refractive_index_at_589_nm": 4.11, "abbe_number": null, "onset_of_direct_absorption_at_1_per_μm_eV": 1.81, "onset_above_band_gap_eV": 0.46, "onset_of_direct_absorption_at_10_per_μm_eV": 1.95, "direct_absorption_at_589_nm_per_μm": 42, "efficiency_of_an_ideal_solar_cell_0.5_μm_thick_by_direct_absorption_percent": 18.0}, "ground_state": {"method": "r²SCAN+rVV10", "program": "dft", "energy_above_hull_meV_per_atom": 76, "magnetic_order": "none"}, "notes_on_the_results": {"notes": ["Every transition is moved up by 0.53 eV, which makes the least direct gap 1.81 eV, as in HSE06. The band gap in HSE06 is 1.35 eV, and without phonons nothing is absorbed between the two.", "The transition across r²SCAN+rVV10's least direct gap, at X, is allowed: its Kane energy 2|p|²/m is 1.36 eV, as a mean over polarisations. Another strong transition lies only 0.13 eV higher, and isn't counted.", "Up to 9 eV, the mean ε₂, smoothed by 0.1 eV, has peaks of 15 at 2.2 eV, 0.30 at 4.1 eV, 3.5 at 5.9 eV and 2.7 at 7.4 eV.", "Light of 589 nm lies above the direct gap, so the index there is the real part of a complex one, which we haven't tested and which can change fast with the wavelength. The index doesn't rise from 656 nm to 486, where it is 3.58 and 0.59, so it has no Abbe number.", "Sunlight (AM1.5G) offers 34.5 mA/cm² above the band gap of 1.35 eV, of which a film 500 nm thick on a mirror, with no reflection at its front, absorbs 18.8 by direct transitions. With only the radiative loss of a perfect absorber with that gap, a film's efficiency would be 18.0%. With so indirect a gap a real film also absorbs with a phonon's help, as silicon does, and could be far more efficient.", "The remaining notes are on the crystal's structure and ground state.", "At its size, the gap in r²SCAN+rVV10 is typically 20 to 40% too narrow, by our tests, and can be under half the real one."]}, "run_times": {"this_property": ["HSE06 single point with band energies (10 atoms, 4×4×4 k-mesh, bands at 1 k-point): 12 s on 16 vCPUs (Intel Xeon).", "r²SCAN+rVV10 single point with independent-particle optics (10 atoms, 5×5×5 k-mesh, 97 bands, k·p interpolation between the k-points): 15 s on 4 vCPUs (Intel Xeon).", "r²SCAN+rVV10 single point with independent-particle optics (10 atoms, 5×5×5 k-mesh, 1 k-point for the optics, 17 empty bands): 12 s on 4 vCPUs (Intel Xeon).", "Together these used 5.0 vCPU-minutes."]}}